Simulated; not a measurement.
{"formula": "Pd5Pt2Au2", "space_group": "P-1", "property": "Bader charges", "method": {"name": "r²SCAN, with Bader's analysis of the density", "program": "our DFT code", "known_error": "In our tests on over 100 crystals, our DFT code's and VASP's mean charges of an element differed by 0.01 e in the median, and by about 0.3 e at most, in perchlorates, where our DFT code's match a calculation with all the electrons."}, "notes": ["A Bader charge is not an oxidation state: in a salt it's usually smaller, and in an alloy it also counts how the atoms share the space.", "Our own script averages the atoms' charges, and gives any maximum of the density on a bond between two like atoms of a non-metal or metalloid to those atoms.", "Electrons between the atoms, as in an electride, count as an atom's unless the density has a maximum there.", "The values leave out spin–orbit coupling."], "caution": "The crystal's structure or ground state is in some doubt; see the notes after the results.", "values": {"mean_charges_e": {"Pd": 0.08, "Pt": -0.14, "Au": -0.07}, "mean_basin_volumes_Å3": {"Pd": 14.7, "Pt": 16.8, "Au": 16.6}}, "structure": {"cell": {"a": 4.838, "b": 4.86, "c": 6.276, "alpha": 75.07, "beta": 82.83, "gamma": 80.43}, "sites": [["Pd", "1a", 0, 0, 0], ["Pd", "2i", 0.1115, 0.5504, 0.7745], ["Pd", "2i", 0.2199, 0.1117, 0.5558], ["Pt", "2i", 0.33, 0.6661, 0.3404], ["Au", "2i", 0.443, 0.2228, 0.1133]], "relaxed_in": "r²SCAN", "starting_structure": "a calculated one from the Alexandria database"}, "ground_state": {"method": "r²SCAN", "program": "our DFT code", "energy_above_hull_meV_per_atom": 51, "magnetic_order": "ferromagnetic", "kind_of_order_is_decided_in_this_method": false}, "notes_on_the_results": {"notes": ["The remaining notes are on the crystal's structure and ground state.", "The magnetic order is undecided, since the lowest states are too close to rank with confidence. DFT often gives a metal weak moments that the real one lacks, so this one's may not be real.", "The moments vanish in a run with spin–orbit coupling, so the magnetic order that is given may exist only without it."]}, "run_times": {"this_property": ["Our DFT code, r²SCAN single point with Bader charges (9 atoms, 640 k-points, spin-polarised): 99 s on 16 vCPUs (AMD EPYC)."]}}